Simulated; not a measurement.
{"formula": "C8H14F2O5", "space_group": "P-1", "property": "band gap", "method": {"name": "HSE06, without phonons or spin–orbit coupling, but for the values that name the coupling", "program": "dft", "known_error": "In our tests on crystals of molecules or rare-gas atoms, HSE06's gap was 2 to 4.6 eV narrower than our G₀W₀'s and 3.8 narrower than one measured band gap, though 0.3 above one edge of absorption."}, "notes": ["HSE06's band edges were sought on its k-mesh, at points where the ground state's bands lie at or near their edges, and where its own levels pointed to a narrower gap. So a place that symmetry doesn't fix is usually taken from those bands, and is only rough.", "Coordinates of k are in the reciprocal axes of the conventional cell."], "structure": {"cell": {"a": 6.67, "b": 8.357, "c": 9.259, "alpha": 82.47, "beta": 71.98, "gamma": 78.32}, "sites": [["C", "2i", 0.0125, 0.3342, 0.2963], ["C", "2i", 0.0514, 0.7277, 0.5387], ["C", "2i", 0.2633, 0.1723, 0.8744], ["C", "2i", 0.3381, 0.3188, 0.9098], ["C", "2i", 0.3579, 0.9285, 0.7195], ["C", "2i", 0.3613, 0.7167, 0.3282], ["C", "2i", 0.4435, 0.0589, 0.7707], ["C", "2i", 0.456, 0.4057, 0.7615], ["H", "2i", 0.0255, 0.4637, 0.284], ["H", "2i", 0.0596, 0.2936, 0.5198], ["H", "2i", 0.0551, 0.8594, 0.5273], ["H", "2i", 0.1039, 0.6826, 0.7589], ["H", "2i", 0.1676, 0.2659, 0.238], ["H", "2i", 0.1964, 0.4032, 0.9703], ["H", "2i", 0.249, 0.7717, 0.2627], ["H", "2i", 0.2512, 0.9863, 0.6513], ["H", "2i", 0.2657, 0.8643, 0.8212], ["H", "2i", 0.3496, 0.4521, 0.6904], ["H", "2i", 0.4434, 0.9984, 0.1657], ["H", "2i", 0.4573, 0.3752, 0.2796], ["H", "2i", 0.4877, 0.1801, 0.4689], ["H", "2i", 0.4915, 0.3487, 0.0497], ["O", "2i", 0.2623, 0.6417, 0.4658], ["O", "2i", 0.4536, 0.846, 0.3607], ["O", "2i", 0.4752, 0.2575, 1.0004], ["O", "2i", 0.4675, 0.4658, 0.199], ["O", "2i", 0.4709, 0.184, 0.367], ["F", "2i", 0.1038, 0.2305, 0.8057], ["F", "2i", 0.1725, 0.086, 0.0059]], "relaxed_in": "r²SCAN+rVV10", "starting_structure": "a measured one from the Crystallography Open Database"}, "values": {"band_gap_eV": 7.61, "gap_type": "indirect", "valence_top_at": "Γ", "conduction_bottom_at": "zone-boundary point k = (0.5, 0, 0)", "least_direct_gap_eV": 7.65, "least_direct_gap_at": "near k = (0.33, 0.5, 0.5)", "band_gap_with_spin_orbit_eV": 7.61}, "ground_state": {"method": "r²SCAN+rVV10", "program": "dft", "energy_above_hull_meV_per_atom": 234, "band_gap_eV": 6.32, "magnetic_order": "none"}, "notes_on_the_results": {"notes": ["Spin–orbit coupling doesn't change the gap in r²SCAN on this structure, and so is taken not to change HSE06's.", "The remaining notes are on the crystal's structure and ground state.", "Its volume ends 5% smaller than in the measured structure from which it began. The calculation leaves out thermal and zero-point expansion."]}, "run_times": {"this_property": ["HSE06 single point with band energies (58 atoms, 12 k-points, bands at 7 k-points): 30 s on 16 vCPUs (Intel Xeon).", "r²SCAN single point, 2 runs (58 atoms): 5 s (24 k-points) and 17 s (96 k-points) on 16 vCPUs (AMD EPYC).", "r²SCAN single point with band energies, 2 runs (58 atoms, 24 k-points): 16 s (bands at 59 k-points) and 22 s (bands at 104 k-points) on 16 vCPUs (AMD EPYC).", "r²SCAN+SOC single point with band energies (58 atoms, 24 k-points, with a search for the band edges over many further k-points): 21 s on 16 vCPUs (AMD EPYC).", "Together these used 30 vCPU-minutes.", "Of these, the runs added for a study of the band edges with spin–orbit coupling (methods run: r²SCAN, r²SCAN+SOC) used 22 vCPU-minutes.", "A calculation may also rest on runs that weren't added for it."]}}